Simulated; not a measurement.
{"formula": "SrCa2F7", "space_group": "C2/m", "property": "altermagnetism and spin splitting", "method": {"name": "r²SCAN", "program": "dft", "known_error": "Its classing of a given order agreed with a second analysis for all 137 antiferromagnets in our tests, so it is as sure as the calculated order and structure."}, "notes": ["These values belong to the calculated collinear order, which may well not be the real one, and another order would have others.", "The remaining notes are on the crystal's structure and ground state.", "Where the moments lie on non-metals, the gap in r²SCAN can be far narrower than a hybrid functional's.", "r²SCAN can choose the wrong magnetic order, or give one to a crystal that really has none."], "caution": "The crystal's structure or ground state is in some doubt; see the notes after the results.", "values": {"is_altermagnet": false, "largest_spin_moment_within_a_sphere_μB": 0.55}, "structure": {"cell": {"a": 6.816, "b": 3.944, "c": 10.935, "beta": 93.51}, "sites": [["Sr", "2a", 0, 0, 0], ["Ca", "4i", 0.3635, 0, 0.2996], ["F", "2d", 0, 0.5, 0.5], ["F", "4i", 0.022, 0, 0.2304], ["F", "4i", 0.2908, 0, 0.6395], ["F", "4i", 0.3418, 0, 0.084]], "relaxed_in": "r²SCAN", "starting_structure": "a calculated one from the Alexandria database"}, "ground_state": {"method": "r²SCAN", "program": "dft", "energy_above_hull_meV_per_atom": 70, "magnetic_order": "antiferromagnetic", "kind_of_order_is_decided_in_this_method": false}, "notes_on_the_results": {"notes": ["In the calculated order, spins are opposed in 2/3 of the F1–F1 pairs at 3.94 Å. An element's sites are numbered as they come in the structure. The real crystal's pattern can be another.", "It isn't an altermagnet, since a translation takes one spin's atoms to the other's, which makes the two spins' bands the same at every k-point. None of the orders that were searched is one.", "The remaining notes are on the crystal's structure and ground state.", "The crystal's relaxation began in space group R-3m with 10 atoms in the primitive cell, and didn't keep that symmetry.", "The magnetic order is undecided, since the lowest states are too close to rank with confidence.", "The gap depends on the order: in r²SCAN and on the same k-points, another state, with a net moment of 1.0 μB per formula unit, has a gap that is 0.16 eV narrower.", "Against the structure on which the magnetic orders were first compared, the lowest one's relaxation strains the crystal by up to 8.3% and shifts atoms by up to 0.55 Å."]}}